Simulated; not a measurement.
{"formula": "LiThNS", "space_group": "P4/nmm", "property": "refractive index and optical absorption", "method": {"name": "r²SCAN by independent particles, moved to HSE06's gap, without excitons, local fields, phonons or spin–orbit coupling", "program": "our DFT code", "known_error": "In our tests on 54 crystals with direct gaps over 1.2 eV, it missed the refractive index measured below the gap by 3% on average, while Abbe numbers were about a quarter too high, and absorption near the edge was often only half the measured."}, "notes": ["The onsets share the error of HSE06's gap. In our tests on 150 semiconductors to which it gave 1 to 4 eV, HSE06 missed the measured gap by 0.3 eV on average, and was up to about 1 eV too narrow in ionic ones.", "The remaining notes are on the crystal's structure and ground state.", "The gap in r²SCAN is typically 20 to 30% too narrow, by our tests."], "caution": "Some of these results are doubtful; see the notes after them.", "values": {"refractive_index_at_long_wavelengths": 2.46, "electronic_permittivity": 6.05, "refractive_index_at_589_nm": 2.58, "refractive_index_at_589_nm_by_polarisation": {"across c": 2.6, "along c": 2.53}, "birefringence_at_long_wavelengths": 0.071, "birefringence_at_589_nm": 0.078, "abbe_number": 17, "onset_of_direct_absorption_at_1_per_μm_eV": 3.57, "onset_above_band_gap_eV": 0.47, "onset_of_direct_absorption_at_10_per_μm_eV": 4.34, "direct_absorption_at_589_nm_per_μm": 0, "efficiency_of_an_ideal_solar_cell_0.5_μm_thick_by_direct_absorption_percent": 0.9}, "structure": {"origin_choice": 2, "cell": {"a": 4.009, "c": 8.775}, "sites": [["Li", "2a", 0.75, 0.25, 0], ["Th", "2c", 0.25, 0.25, 0.3657], ["N", "2b", 0.75, 0.25, 0.5], ["S", "2c", 0.25, 0.25, 0.8393]], "relaxed_in": "r²SCAN", "starting_structure": "a calculated one from the Alexandria database"}, "ground_state": {"method": "r²SCAN", "program": "our DFT code", "energy_above_hull_meV_per_atom": 34, "magnetic_order": "none"}, "repeats": [{"of": "an absorption spectrum", "report": ["Optical spectrum by independent particles, in VASP with r²SCAN, on the structure that r²SCAN relaxed in our DFT code, without excitons, local fields, phonons or spin–orbit coupling. It takes from our DFT code what the highest bands add to ε₁. VASP's own direct gap at our DFT code's k-point is 2.88 eV, against 2.89 in our DFT code. VASP's spectrum is moved to the first run's gaps in HSE06, which weren't repeated here.", "It gives: Kane energy of the transition across the least direct gap, 0.00 eV; photon energy at which absorption reaches 1 per μm, 3.58 eV; height of the onset of absorption above the band gap, 0.48 eV; absorption coefficient at 589 nm, 0.00 per μm; spread of the onset of absorption between polarisations, 0.31 eV; refractive index at 589 nm, 2.58; birefringence at 589 nm, 0.077; electronic permittivity by independent particles, 6.05; Abbe number, 17.1; long-wave birefringence by independent particles, 0.070; limiting solar efficiency of a film 500 nm thick, 0.9%."]}], "notes_on_the_results": {"notes": ["Every transition is moved up by 0.39 eV, which makes the least direct gap 3.28 eV, as in HSE06. The band gap in HSE06 is 3.10 eV, and without phonons nothing is absorbed between the two.", "The transition across r²SCAN's least direct gap, at Γ, is forbidden or nearly so: its Kane energy 2|p|²/m is under 0.01 eV. The first transition at that point whose mean Kane energy is 1 eV or more lies 0.87 eV higher.", "Some polarisation reaches 1 per μm at 3.56 eV, and at 3.87 eV all of them do, a spread of 0.32 eV. By axis, it is first reached at 3.56 eV across c and 3.87 eV along c.", "Up to 10 eV, the mean ε₂, smoothed by 0.1 eV, has peaks of 12 at 5.2 eV, 12 at 6.4 eV and 5.6 at 9.2 eV.", "Sunlight (AM1.5G) offers 1.4 mA/cm² above the band gap of 3.10 eV, of which a film 500 nm thick on a mirror, with no reflection at its front, absorbs 0.4 by direct transitions. With only the radiative loss of a perfect absorber with that gap, a film's efficiency would be 0.9%.", "Spin–orbit coupling, which is left out, narrows the least direct gap by 0.11 eV, and may move the onsets by as much."]}, "run_times": {"this_property": ["Our DFT code, HSE06 single point with band energies (8 atoms, 64 k-points, bands at 3 k-points): 12 s on 16 vCPUs (Intel Xeon).", "Our DFT code, r²SCAN single point with independent-particle optics (8 atoms, 128 k-points, 79 bands, k·p interpolation between the k-points): 21 s on 4 vCPUs (Intel Xeon).", "Our DFT code, r²SCAN single point with independent-particle optics (8 atoms, 128 k-points, 1 k-point for the optics, 39 empty bands): 7 s on 4 vCPUs (Intel Xeon).", "Together these used 5.1 vCPU-minutes."]}}